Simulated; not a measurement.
{"formula": "Sr", "space_group": "Fm-3m", "property": "relaxed structure and ground state", "method": {"name": "r²SCAN+D3", "program": "dft", "in_general": "The crystal is relaxed with density functional theory in a plane-wave PAW code, using r²SCAN+D3, with spin. That is r²SCAN, a meta-GGA functional, with the D3(BJ) correction for dispersion forces. DFT starts from a learned potential's guess (PET-MAD or PET-OMat) where that lies near the starting structure, and from the starting structure too where the guess goes far. A few collinear magnetic orders are tried wherever a moment survives, and the relaxation keeps the starting symmetry unless such an order lowers it. All this is at 0 K, for perfectly ordered crystals, without zero-point energy, spin–orbit coupling or a Hubbard U. D3 adds an attraction between pairs of atoms, whose strength goes by their elements and their numbers of neighbours. It is used with Becke–Johnson damping and without its three-body term. D4 has one, but its pair terms differ too, since they depend on charges and have other fitted numbers. In the binding between layers, chains or molecules, that difference outweighed the triples in about half of 38 crystals that we compared. For some elements the pairs' strength can change abruptly with the number of neighbours, which put steps of up to 75 meV per atom in the energies of their measured crystals as we scaled the cells. Such steps turned up with Cr, Mn, Fe, Co, Ni, Ge, Mo, Tc, Ru, Pd, In, Sn, W, Re, Tl and Pb, though seldom with some of them."}, "caution": "Some of these results are doubtful; see the notes after them.", "structure": {"cell": {"a": 6.072}, "sites": [["Sr", "4a", 0, 0, 0]], "relaxed_in": "r²SCAN+D3", "starting_structure": "a measured one from the Crystallography Open Database", "before_relaxation": {"space_group": "Fm-3m", "cell": {"a": 6.085}, "sites": [["Sr", "4a", 0, 0, 0]]}}, "values": {"volume_Å3_per_atom": 55.97, "density_g_per_cm3": 2.6, "formation_energy_eV_per_atom": 0.0, "band_gap_eV": 0.0, "magnetic_order": "ferromagnetic", "net_spin_moment_μB_per_formula_unit": 0.19, "largest_atomic_spin_moment_μB": 0.06}, "measured": ["Measured at an unlisted temperature: a = 6.085 Å (Wyckoff, Crystal Structures, volume 1, 1963; COD 9008484). The relaxed volume is 0.6% smaller."], "notes_on_the_results": {"notes": ["Relaxed Sr: space group Fm-3m, 1 atom in the primitive cell, 55.97 Å³ per atom, 2.60 g/cm³", "Neighbours: Sr has 12 Sr at 4.29 Å [cuboctahedron].", "Formation energy: 0.000 eV per atom, from fcc Sr (space group Fm-3m, ferromagnetic in r²SCAN+D3, unlike the real metal; the moments lower it by about 8 meV per atom).", "Magnetism: ferromagnetic, with a net moment of 0.19 μB per formula unit (μ₀M = 0.039 T). The moments within atomic spheres, whose radii are about 0.4 of each atom's shortest bond and so grow with it, are Sr 0.06 μB. DFT often gives a metal weak moments that the real one lacks, so these may not be real.", "This is the lowest state found from two collinear starts. On the structure relaxed from parallel spins, rougher runs with fewer k-points give the states these energies in meV per Sr: parallel, 0; no moments, +14.0. With each relaxed and with the full k-points, the best other state lies 7.6 meV per Sr higher.", "Band gap (r²SCAN+D3): none, so it is a metal. The density of states at the Fermi level, averaged over about 0.1 eV, is 0.69 per eV per atom. Its spin polarisation is 2%, in favour of the minority spin."]}, "run_times": {"this_calculation": ["r²SCAN+D3 single point, 3 runs (1 atom): from 1 s (1,024 k-points, light settings) to 7 s (1,024 k-points, spin-polarised, light settings) on 4 vCPUs (AMD EPYC), summing to 10 s.", "r²SCAN+D3 relaxation, 4 runs (1 atom, 4 steps): from 7 s (16×16×16 k-mesh) to 50 s (16×16×16 k-mesh, spin-polarised) on 4 vCPUs, summing to 86 s.", "r²SCAN+D3 single point with band energies (1 atom, 16×16×16 k-mesh, bands at 132 k-points, spin-polarised): 17 s on 4 vCPUs (AMD EPYC).", "s-dftd3, D3 dispersion energies at several volumes (1 atom): 2 s on 4 vCPUs (Intel Xeon).", "Together these used 7.7 vCPU-minutes."]}}